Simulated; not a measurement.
{"formula": "Pr5Ru3Al2", "space_group": "I2_13", "property": "plasma frequency and Fermi velocity", "method": {"name": "r²SCAN", "program": "Our DFT code and BoltzTraP2 26.3.1", "known_error": "In our tests on 28 metals, its plasma frequencies missed the measured ones by 13% in the median and were mostly too high, most of all in the magnets Fe and FeSn, at 1.7 and 2.6 times the measured."}, "notes": ["BoltzTraP2 interpolated the bands from 76 irreducible k-points. The sums over the Fermi surface are at 300 K, without spin–orbit coupling. The plasma frequency is Drude's, unscreened. All electrons are taken to have one mean free path λ, which isn't calculated. Correlations that make electrons heavier are left out.", "The remaining notes are on the crystal's structure and ground state.", "Pr is calculated as trivalent, with its 4f electrons held in the core, so their moment and levels are left out. Its PAW file is pslibrary's, regenerated with an added f projector that was set by agreement with VASP."], "structure": {"cell": {"a": 9.919}, "sites": [["Pr", "8a", 0.1065, 0.1065, 0.1065], ["Pr", "12b", 0.4343, 0, 0.25], ["Ru", "12b", 0.8658, 0, 0.25], ["Al", "8a", 0.2943, 0.2943, 0.2943]], "relaxed_in": "r²SCAN", "starting_structure": "a calculated one from the Materials Project"}, "values": {"plasma_frequency_eV": 1.97, "rms_fermi_velocity_1e5_m_per_s": 2.41, "resistivity_times_mean_free_path_1e-16_ohm_m2": 32.3}, "ground_state": {"method": "r²SCAN", "program": "our DFT code", "energy_above_hull_meV_per_atom": 3, "magnetic_order_without_4f_moments": "none"}, "notes_on_the_results": {"notes": ["On their own k-mesh, these sums have 0.62 states per eV and atom at the Fermi level."]}, "run_times": {"this_property": ["Our DFT code, r²SCAN single point with band energies, 5 runs (20 atoms, 5×5×5 k-mesh): from 13 s (bands at 18 k-points) to 85 s (bands at 320 k-points) on 16 vCPUs (AMD EPYC), summing to 3.7 min.", "BoltzTraP2, band interpolation and Boltzmann transport, 3 runs (20 atoms): from 3 s (9 bands, 18 irreducible k-points) to 3 s (10 bands, 76 irreducible k-points) on 4 vCPUs (Intel Xeon), summing to 9 s.", "Together these used 59 vCPU-minutes."]}}